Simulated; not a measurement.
{"formula": "SrCu2Ga", "space_group": "P6_3/mmc", "property": "optical response and colour of a metal", "method": {"name": "r²SCAN", "program": "dft", "known_error": "In our tests on 21 metals, its reflectance near 633 nm missed the measured one by 4 percentage points in the median, but by 19 to 28 in copper, TiN and AuAl₂, and in an earlier test by 38 in VN."}, "notes": ["The spectrum is that of independent particles, without local fields or spin–orbit coupling. The free electrons' damping isn't calculated, but taken as 0.1 eV. The transitions between bands are smeared by 0.1 eV, and their lifetimes, which would smooth peaks and dips, are left out.", "A reflectance is a flat surface's at normal incidence, and the colour is that of its mirror reflection in daylight. They and ε are means over polarisations. The film is free-standing and has that mean ε, and the sunlight is AM1.5G. The sphere is far smaller than the wavelength, and a value for a range is a mean over photon energy.", "r²SCAN puts the filled d bands of Cu too high, so any transitions from them begin too low, in a true metal by some tenths of an eV.", "The lowest plasmon is taken as the first energy at which ε₁ rises through zero with an ε₂ under 2, or under 5 if that zero is sharp. The strongest peak of energy loss can lie far higher."], "values": {"unscreened_plasma_energy_of_free_electrons_eV": 5.74, "least_unscreened_plasma_energy_over_polarisations_eV": 2.52, "polarisation_of_plasmon_and_onset": "across c", "lowest_plasmon_eV": 3.25, "interband_onset_eV": null, "width_of_clear_window_above_plasmon_eV": 0.0, "reflectance_percent": {"450 nm": 55, "550 nm": 55, "633 nm": 61, "650 nm": 63}, "permittivity_at_633_nm": {"ε1": -6.0, "ε2": 7.3}, "interband_ε2": {"0.5 eV": 42, "0.75 eV": 18, "1 eV": 12, "1.25 eV": 13, "1.5 eV": 11, "2 eV": 6.9, "3 eV": 3.3, "5 eV": 5.1}, "plasmonic_quality_−ε1/ε2_at_633_nm": 0.82, "colour_CIELAB": {"L*": 80, "a*": 1, "b*": 2, "C*": 2}, "sunlight_absorbed_by_an_opaque_piece_percent": 34, "daylight_through_a_10_nm_film_percent": 47, "width_of_hyperbolic_range_eV": 0.2, "absorption_of_a_small_sphere_in_water_um2_per_um3": {"400 to 700 nm": 41, "700 to 1350 nm": 3.8}, "mean_interband_ε2_from_800_to_2500_nm": 16}, "structure": {"cell": {"a": 4.237, "c": 10.663}, "sites": [["Sr", "2c", "1/3", "2/3", 0.25], ["Cu", "4f", "1/3", "2/3", 0.5324], ["Ga", "2a", 0, 0, 0]], "relaxed_in": "r²SCAN", "starting_structure": "a calculated one from the Alexandria database"}, "ground_state": {"method": "r²SCAN", "program": "dft", "energy_above_hull_meV_per_atom": 0, "magnetic_order": "none"}, "notes_on_the_results": {"notes": ["The free electrons' plasma energy is 5.74 eV (6.8 across c and 2.5 along c). The plasmon is given for light polarised across c, where the crystal conducts best. With the transitions between bands, the lowest plasmon lies at 3.25 eV, where that polarisation's ε₁ rises through zero and ε₂, with the free electrons' part, is 2.7. With such a loss a zero counts only if its width is under a fifth of its energy, and this one's width is 0.48 eV. By axis, the lowest plasmons are: 3.25 eV across c and 6.43 eV (a zero at 0.72 eV is too damped) along c.", "Up to 8 eV, the mean ε₂ of the transitions between bands has local peaks of 8.7 at 4.1 eV and 3.9 at 7.1 eV. For light polarised across c, the ε₂ of the transitions between bands is already over 1 at 0.3 eV, the lowest energy that is looked at, so no onset is given. It is over 1 at the plasmon, so no clear window, in which it would stay under 1, opens there.", "At 633 nm, by axis, ε is −8.8 + 6.4i across c and −0.38 + 9.3i along c. Depending on the polarisation, it reflects 71% across c and 42% along c, a contrast of 29 points.", "Between 0.5 and 5 eV, a small sphere of it in water absorbs with its most prominent peak at 2.95 eV, where its cross-section for each volume is 85 μm² per μm³ and ε is −3.0 + 2.9i for the polarisation that absorbs most. By 5 eV that cross-section has risen further, to 103. The sphere's plasmon needs ε₁ near −3.5 and a small ε₂.", "From 0.92 eV to 1.12 eV the crystal is hyperbolic: ε₁ is negative for one polarisation and positive for another, and in both larger in size than ε₂. The loss matters least at 1.00 eV, where ε is −53 + 17i across c and 13 + 11i along c. Its lower end is set by the positive ε₁, and just beyond it ε is 9.3 + 9.4i along c. Its upper end is set by the positive ε₁, and just beyond it ε is 16 + 17i along c."]}, "run_times": {"this_property": ["r²SCAN single point with independent-particle optics (8 atoms, 400 k-points, 120 bands, k·p interpolation between the k-points): 67 s on 4 vCPUs (AMD EPYC)."]}}